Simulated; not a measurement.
{"formula": "POCl3", "space_group": "Pnma", "property": "electric field gradients and quadrupole couplings", "method": {"name": "r²SCAN+rVV10", "program": "dft", "known_error": "In our tests on 74 crystals, 83 quadrupole couplings of various elements lay typically 10% from the measured ones, and within 25% four times in five, though small ones can be far off."}, "notes": ["The gradients are for atoms at rest. Vzz is the tensor's principal value of largest size. A coupling is the size of eQVzz/h, for the isotope's tabulated quadrupole moment Q (Stone, IAEA, INDC(NDS)-0833, 2021). A site's number counts its element's sites in the structure's order.", "The remaining notes are on the crystal's structure and ground state.", "A measured crystal that otherwise matches it is reported with a distortion to a lower symmetry, which the calculated one lacks.", "In a crystal of molecules, the gap in r²SCAN+rVV10 was typically 35 to 45% narrower than by G₀W₀ in our tests."], "caution": "The crystal's structure or ground state is in some doubt; see the notes after the results.", "structure": {"cell": {"a": 8.958, "b": 9.158, "c": 5.739}, "sites": [["P", "4c", 0.1883, 0.25, 0.1402], ["O", "4c", 0.3348, 0.25, 0.0281], ["Cl", "4c", 0.0188, 0.25, 0.9149], ["Cl", "8d", 0.1528, 0.077, 0.3437]], "relaxed_in": "r²SCAN+rVV10", "starting_structure": "a measured one from the Crystallography Open Database"}, "values": {"sites": {"P": {"Vzz_1e21_V_per_m2": -6.61, "asymmetry": 0.01}, "O": {"Vzz_1e21_V_per_m2": 7.5, "asymmetry": 0.03, "isotope": "17O", "quadrupole_coupling_size_MHz": 4.64, "highest_NQR_line_MHz": 1.39}, "Cl1": {"Vzz_1e21_V_per_m2": 29.2, "asymmetry": 0.04, "Vzz_axis": "towards a neighbouring P", "isotope": "35Cl", "quadrupole_coupling_size_MHz": 57.8, "highest_NQR_line_MHz": 28.9}, "Cl2": {"Vzz_1e21_V_per_m2": 29.4, "asymmetry": 0.05, "Vzz_axis": "towards a neighbouring P", "isotope": "35Cl", "quadrupole_coupling_size_MHz": 58.1, "highest_NQR_line_MHz": 29.0}}}, "ground_state": {"method": "r²SCAN+rVV10", "program": "dft", "energy_above_hull_meV_per_atom": 0, "magnetic_order": "none"}, "notes_on_the_results": {"notes": ["By Löwdin's projections, Cl1's p orbital along the axis of Vzz holds 1.40 electrons, and the two across it 1.91 each on average; Cl2's p orbital along the axis of Vzz holds 1.40 electrons, and the two across it 1.91 each on average. These counts move charge from anions to cations, so they compare only between sites with like neighbours, and to about 0.03 electron. In our tests such counts followed large changes of a gradient, but not always those of about 10%.", "The remaining notes are on the crystal's structure and ground state.", "The crystal's relaxation began in space group Pna2_1 with 20 atoms in the primitive cell, and ended within 0.03 Å of the higher symmetry of space group Pnma.", "Learned potentials relaxed some other structures of this formula and put them higher, and DFT didn't calculate them, so one may still be lower."]}, "run_times": {"this_property": ["r²SCAN+rVV10 single point with electric field gradients (20 atoms, 90 k-points): 14 s on 16 vCPUs (AMD EPYC).", "r²SCAN+rVV10 single point (20 atoms, 90 k-points): 15 s on 16 vCPUs (AMD EPYC).", "Together these used 7.7 vCPU-minutes."]}}